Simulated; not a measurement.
{"formula": "Ni2Ru3Rh6", "space_group": "P-1", "property": "Bader charges", "method": {"name": "r²SCAN, with Bader's analysis of the density", "program": "our DFT code", "known_error": "In our tests on over 100 crystals, our DFT code's and VASP's mean charges of an element differed by 0.01 e in the median, and by about 0.3 e at most, in perchlorates, where our DFT code's match a calculation with all the electrons."}, "notes": ["A Bader charge is not an oxidation state: in a salt it's usually smaller, and in an alloy it also counts how the atoms share the space.", "Our own script averages the atoms' charges, and gives any maximum of the density on a bond between two like atoms of a non-metal or metalloid to those atoms.", "Electrons between the atoms, as in an electride, count as an atom's unless the density has a maximum there."], "caution": "The crystal's structure or ground state is in some doubt; see the notes after the results.", "structure": {"cell": {"a": 4.59, "b": 5.931, "c": 5.926, "alpha": 107.55, "beta": 105.12, "gamma": 97.27}, "sites": [["Ni", "2i", 0.3631, 0.271, 0.4502], ["Ru", "1a", 0, 0, 0], ["Ru", "2i", 0.4542, 0.0866, 0.8199], ["Rh", "2i", 0.0991, 0.8238, 0.3666], ["Rh", "2i", 0.1777, 0.6373, 0.7276], ["Rh", "2i", 0.2787, 0.4535, 0.0958]], "relaxed_in": "r²SCAN", "starting_structure": "a calculated one from the Alexandria database"}, "values": {"mean_charges_e": {"Ni": 0.15, "Ru": 0.13, "Rh": -0.12}, "mean_basin_volumes_Å3": {"Ni": 10.6, "Ru": 13.4, "Rh": 13.9}}, "ground_state": {"method": "r²SCAN", "program": "our DFT code", "energy_above_hull_meV_per_atom": 64, "magnetic_order": "antiferromagnetic", "kind_of_order_is_decided_in_this_method": false}, "notes_on_the_results": {"notes": ["The remaining notes are on the crystal's structure and ground state.", "The magnetic order is undecided, since the lowest states are too close to rank with confidence. DFT often gives a metal weak moments that the real one lacks, so this one's may not be real."]}, "run_times": {"this_property": ["Our DFT code, r²SCAN single point with Bader charges (22 atoms, 336 k-points, spin-polarised): 4.5 min on 16 vCPUs (AMD EPYC)."]}}